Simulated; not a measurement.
{"series": "Ions by the loss of C5Me5 from Al(C5Me5)Meₙ, in the gas", "what_changes": "the number of Me ligands, n", "about": "These values are gathered from the members' own records, and the series may have further members that aren't given here. A pair of members is compared in the methods that have both. The methods disagree on it if two put it in opposite orders, each by more than any stated margin, and it's otherwise too close to tell if one is within that margin. Signs are counted likewise. A percentage is null where the mean size is within the margin. Agreement between methods doesn't show that they're right.", "quantities": [{"quantity": "the threshold at 0 K of dissociative attachment, with the electron on what is lost, in eV", "methods_and_checks": ["A threshold is the least energy that an electron has to bring for the parts at rest, with no barrier or resonance calculated, and a negative one means that the step gives out energy. Single points in PySCF, in a triple-zeta basis with diffuse functions (quadruple zeta for CCSD(T)), on ωB97X-D3(BJ) structures, with a shared spin–orbit shift and, unless the value is vertical, zero-point energy. A member may never have been made. Each ion has the lowest form that any start reached. Other isomers weren't searched for, and may lie lower. Thresholds of attachment aren't checked against measurements."], "members": [{"member": "e⁻ + Al(C5Me5) → Al + C5Me5⁻", "ωB97M-V": 2.63, "PBE0-D3(BJ)": 2.54, "r²SCAN-D4": 2.5, "B2GP-PLYP-D3(BJ)": 2.53}, {"member": "e⁻ + Al(C5Me5)Me → AlMe + C5Me5⁻", "ωB97M-V": 0.52, "PBE0-D3(BJ)": 0.78, "r²SCAN-D4": 0.87, "B2GP-PLYP-D3(BJ)": 0.61}, {"member": "e⁻ + Al(C5Me5)Me2 → AlMe2 + C5Me5⁻", "ωB97M-V": 2.14, "PBE0-D3(BJ)": 1.94, "r²SCAN-D4": 1.87, "B2GP-PLYP-D3(BJ)": 1.97}], "agreement": {"margin": 0.05, "all methods": {"on_each_member's_sign": {"agree": 3, "disagree": 0}, "on_each_pair's_order": {"agree": 3, "disagree": 0}}, "PBE0-D3(BJ) against ωB97M-V": {"on_each_member's_sign": {"agree": 3, "disagree": 0}, "on_each_pair's_order": {"agree": 3, "disagree": 0}, "mean_difference": -0.01, "mean_absolute_difference_as_percent_of_the_mean_size": 10.4, "mean_absolute_difference_in_changes_between_members_as_percent_of_their_mean_size": 21.8}, "r²SCAN-D4 against ωB97M-V": {"on_each_member's_sign": {"agree": 3, "disagree": 0}, "on_each_pair's_order": {"agree": 3, "disagree": 0}, "mean_difference": -0.0167, "mean_absolute_difference_as_percent_of_the_mean_size": 14.2, "mean_absolute_difference_in_changes_between_members_as_percent_of_their_mean_size": 29.4}, "B2GP-PLYP-D3(BJ) against ωB97M-V": {"on_each_member's_sign": {"agree": 3, "disagree": 0}, "on_each_pair's_order": {"agree": 3, "disagree": 0}, "mean_difference": -0.06, "mean_absolute_difference_as_percent_of_the_mean_size": 6.8, "mean_absolute_difference_in_changes_between_members_as_percent_of_their_mean_size": 12.3}}}, {"quantity": "the threshold at 0 K of dissociative ionisation, in eV", "methods_and_checks": ["A threshold is the least energy that an electron has to bring for the parts at rest, with no barrier or resonance calculated, and a negative one means that the step gives out energy. Single points in PySCF, in a triple-zeta basis with diffuse functions (quadruple zeta for CCSD(T)), on ωB97X-D3(BJ) structures, with a shared spin–orbit shift and, unless the value is vertical, zero-point energy. A member may never have been made. Each ion has the lowest form that any start reached. Other isomers weren't searched for, and may lie lower. The check that follows covers only the members that are marked as within it. On 16 measured thresholds of dissociative ionisation (of halomethanes, three hydrides and three carbonyls), ωB97M-V is off by a mean of 0.25 eV (2.1%), which passes the limit of 3% that was set beforehand, as do its trends."], "members": [{"member": "e⁻ + Al(C5Me5) → Al⁺ + C5Me5 + 2 e⁻", "ωB97M-V": 9.55, "PBE0-D3(BJ)": 9.82, "r²SCAN-D4": 9.81, "B2GP-PLYP-D3(BJ)": 9.73}, {"member": "e⁻ + Al(C5Me5)Me → AlMe⁺ + C5Me5 + 2 e⁻", "ωB97M-V": 9.52, "PBE0-D3(BJ)": 9.62, "r²SCAN-D4": 9.58, "B2GP-PLYP-D3(BJ)": 9.6}, {"member": "e⁻ + Al(C5Me5)Me2 → AlMe2⁺ + C5Me5 + 2 e⁻", "ωB97M-V": 9.39, "PBE0-D3(BJ)": 9.34, "r²SCAN-D4": 9.28, "B2GP-PLYP-D3(BJ)": 9.39}], "agreement": {"margin": 0.05, "all methods": {"on_each_member's_sign": {"agree": 3, "disagree": 0}, "on_each_pair's_order": {"agree": 2, "disagree": 0, "too_close_to_tell": 1}}, "PBE0-D3(BJ) against ωB97M-V": {"on_each_member's_sign": {"agree": 3, "disagree": 0}, "on_each_pair's_order": {"agree": 2, "disagree": 0, "too_close_to_tell": 1}, "mean_difference": 0.107, "mean_absolute_difference_as_percent_of_the_mean_size": 1.5, "mean_absolute_difference_in_changes_between_members_as_percent_of_their_mean_size": 200.0}, "r²SCAN-D4 against ωB97M-V": {"on_each_member's_sign": {"agree": 3, "disagree": 0}, "on_each_pair's_order": {"agree": 2, "disagree": 0, "too_close_to_tell": 1}, "mean_difference": 0.07, "mean_absolute_difference_as_percent_of_the_mean_size": 1.5, "mean_absolute_difference_in_changes_between_members_as_percent_of_their_mean_size": 231.3}, "B2GP-PLYP-D3(BJ) against ωB97M-V": {"on_each_member's_sign": {"agree": 3, "disagree": 0}, "on_each_pair's_order": {"agree": 2, "disagree": 0, "too_close_to_tell": 1}, "mean_difference": 0.0867, "mean_absolute_difference_as_percent_of_the_mean_size": 0.9, "mean_absolute_difference_in_changes_between_members_as_percent_of_their_mean_size": 112.5}}}, {"quantity": "the threshold at 0 K of dissociative attachment, with the electron on what remains, in eV", "methods_and_checks": ["A threshold is the least energy that an electron has to bring for the parts at rest, with no barrier or resonance calculated, and a negative one means that the step gives out energy. Single points in PySCF, in a triple-zeta basis with diffuse functions (quadruple zeta for CCSD(T)), on ωB97X-D3(BJ) structures, with a shared spin–orbit shift and, unless the value is vertical, zero-point energy. A member may never have been made. Each ion has the lowest form that any start reached. Other isomers weren't searched for, and may lie lower. Thresholds of attachment aren't checked against measurements."], "members": [{"member": "e⁻ + Al(C5Me5) → Al⁻ + C5Me5", "ωB97M-V": 3.57, "PBE0-D3(BJ)": 3.23, "r²SCAN-D4": 3.07, "B2GP-PLYP-D3(BJ)": 3.55}, {"member": "e⁻ + Al(C5Me5)Me2 → AlMe2⁻ + C5Me5", "ωB97M-V": 2.47, "PBE0-D3(BJ)": 2.36, "r²SCAN-D4": 2.3, "B2GP-PLYP-D3(BJ)": 2.48}], "agreement": {"margin": 0.05, "all methods": {"on_each_member's_sign": {"agree": 2, "disagree": 0}, "on_each_pair's_order": {"agree": 1, "disagree": 0}}, "PBE0-D3(BJ) against ωB97M-V": {"on_each_member's_sign": {"agree": 2, "disagree": 0}, "on_each_pair's_order": {"agree": 1, "disagree": 0}, "mean_difference": -0.225, "mean_absolute_difference_as_percent_of_the_mean_size": 7.5, "mean_absolute_difference_in_changes_between_members_as_percent_of_their_mean_size": 20.9}, "r²SCAN-D4 against ωB97M-V": {"on_each_member's_sign": {"agree": 2, "disagree": 0}, "on_each_pair's_order": {"agree": 1, "disagree": 0}, "mean_difference": -0.335, "mean_absolute_difference_as_percent_of_the_mean_size": 11.1, "mean_absolute_difference_in_changes_between_members_as_percent_of_their_mean_size": 30.0}, "B2GP-PLYP-D3(BJ) against ωB97M-V": {"on_each_member's_sign": {"agree": 2, "disagree": 0}, "on_each_pair's_order": {"agree": 1, "disagree": 0}, "mean_difference": -0.005, "mean_absolute_difference_as_percent_of_the_mean_size": 0.5, "mean_absolute_difference_in_changes_between_members_as_percent_of_their_mean_size": 2.7}}}]}